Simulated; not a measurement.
{"molecule": "[GaI3]2", "what": "The cross section and rate for the ionisation of gallium triiodide dimer by electrons, with its polarisability, in the gas", "formula": "Ga2I6", "about": "Each species is calculated as one molecule in vacuum, in its lowest form found. Molecules are chosen to fill series, and some have never been made.", "series": ["The ions of the dimer of MI3, in the gas", "The ions of the dimer of GaX3, in the gas"], "method": {"structure": "The lowest form found of the neutral, a singlet, from starts that the learned potential OrbMol-v2 proposed. It was relaxed in ωB97X-D3(BJ), in PySCF.", "cross_section": "The binary-encounter-Bethe (BEB) model of Kim and Rudd (Phys. Rev. A 50, 3954), a formula with no fitted constant, on the binding and kinetic energies of Hartree–Fock orbitals from PySCF 2.15.1. Those are in def2-TZVP. The level with the largest share (88%) of the orbital that ωB97X-D3(BJ)'s ion lacks is moved to ωB97M-V's vertical ionisation energy, as is any that lies above that, and the others keep Hartree–Fock's energies, which are often too deep. The rates depend strongly on those levels, so they're rougher than the peak. It's the total over all the ions that a collision gives, but leaves out excitation followed by autoionisation. Orbitals of like energies are listed together. Atoms beyond Ne have that basis uncontracted, and SBKJC core potentials, after Huo and Kim (Chem. Phys. Lett. 319, 576). Ionisation from those cores is left out.", "on_G₀W₀'s_levels": "The same sum, on ωB97X-D3(BJ)'s orbitals in that basis, with their binding energies from PySCF's G₀W₀ (density-fitted, by analytic continuation), and with no level moved. Each estimates a band of the photoelectron spectrum, without spin–orbit coupling, though beyond about 20 eV a real band often breaks up into satellites. Levels that DFT puts deeper than 40 eV only keep DFT's energies, and are marked so. A level's make-up is Löwdin's, in the free atoms' orbitals.", "dipole_and_polarisability": "ωB97M-V without its VV10 term, in PySCF, with all electrons in x2c-TZVPPall and diffuse functions. The polarisability is the electronic part alone, from the dipole in small static fields."}, "checks_against_measurements": ["On 13 measured peak cross sections of main-group molecules (etchants, CO2 and halides of Si, Ga, Ge and Sn), BEB on Hartree–Fock's levels is off by a mean of 1.54 Å² (20.6%), and it misses the limits that were set beforehand (20% in values, 50% in their differences, and 85% of those with the right sign). Its mean signed error is -9.8%, and its largest is 3.71 Å². Its differences between related molecules are 38% off, and 10 of the 11 that are clearly not zero have the right sign. On those 13, BEB on G₀W₀'s levels is off by 22.7%, and misses the limits too. On 7 more (alcohols, oxides of nitrogen and C2H2), which are too few to judge, the two are off by 12.5% and 20.6%, or 16.1% and 19.5% with a rough value for SiMe4.", "The rates, and the cross sections away from the peak, aren't checked.", "On 240 measured photoelectron bands up to 20 eV, of 50 small closed-shell molecules with no metal (matched in order), G₀W₀ is off by a mean of 0.24 eV (1.6%) and at most 1.0 eV, which passes the limit of 3% that was set beforehand. On 58 measured first bands of closed shells, many with heavy atoms, G₀W₀ is off by a mean of 0.15 eV (1.3%) and at most 0.5 eV, which passes the limit of 3% that was set beforehand. Radicals' aren't checked.", "On 16 measured polarisabilities (of hydrides, halides, three metallocenes and OsO4), ωB97M-V is off by a mean of 0.31 Å³ (3.6%), which passes the limit of 6% that was set beforehand, as do its trends. It had no case like this one, so this counts as unchecked."], "vertical_ionisation_energy_eV": {"ωB97M-V": 9.2, "PBE0-D3(BJ)": 8.7, "r²SCAN-D4": 8.43, "B2GP-PLYP-D3(BJ)": 8.97}, "Hartree–Fock_orbitals_[binding_eV,kinetic_eV,electrons]": [[10.0, 15.2, 2, "moved to the ionisation energy"], [10.3, 14.4, 6], [10.4, 15.9, 2], [10.6, 14.4, 4], [10.7, 15.7, 2], [11.0, 16.8, 2], [11.5, 14.8, 2], [11.7, 17.3, 2], [12.2, 15.5, 4], [13.0, 14.1, 4], [13.2, 14.3, 2], [16.2, 15.1, 4], [24.4, 13.2, 6], [24.8, 12.3, 2], [25.4, 14.8, 2], [26.6, 9.8, 2], [34.4, 350.9, 20], [125.6, 166.7, 12], [181.6, 88.6, 4]], "BEB_cross_section_Å²": {"10 eV": 0.19, "12 eV": 2.88, "15 eV": 9.38, "20 eV": 18.4, "30 eV": 28.2, "50 eV": 33.9, "70 eV": 33.7, "100 eV": 31.1, "200 eV": 23.0, "500 eV": 13.1, "1000 eV": 7.9}, "its_peak": {"eV": 57, "Å²": 34.2}, "BEB_rate_coefficient_for_Maxwellian_electrons_m³_per_s": {"kT = 2 eV": {"value": 1.5e-15, "with_the_methods'_highest_and_lowest_ionisation_energies": [1.5e-15, 1.7e-15]}, "kT = 3 eV": {"value": 1.1e-14, "with_the_methods'_highest_and_lowest_ionisation_energies": [1.1e-14, 1.2e-14]}, "kT = 5 eV": {"value": 6.6e-14, "with_the_methods'_highest_and_lowest_ionisation_energies": [6.6e-14, 6.9e-14]}, "kT = 10 eV": {"value": 3e-13, "with_the_methods'_highest_and_lowest_ionisation_energies": [3e-13, 3e-13]}}, "on_G₀W₀'s_levels": {"G₀W₀_levels_[binding_eV,kinetic_eV,electrons,make-up]": [[9.5, 15.9, 2, "99% I 5p"], [9.8, 14.9, 6, "100% I 5p"], [9.8, 16.9, 2, "99% I 5p"], [10.0, 15.2, 4, "98% I 5p"], [10.1, 16.8, 2, "98% I 5p"], [10.4, 18.2, 2, "97% I 5p"], [10.7, 15.4, 2, "98% I 5p"], [11.1, 18.4, 2, "82% I 5p"], [11.4, 16.3, 4, "82% I 5p"], [12.2, 14.4, 4, "72% I 5p, 22% Ga 4p"], [12.2, 15.7, 2, "73% I 5p"], [15.0, 16.3, 4, "50% I 5p, 32% Ga 4s"], [21.0, 17.0, 4, "82% I 5s"], [21.2, 19.6, 2, "84% I 5s"], [21.4, 16.4, 2, "78% I 5s"], [21.8, 23.6, 2, "82% I 5s"], [22.7, 11.7, 2, "72% I 5s"], [27.5, 349.6, 20, "99% Ga 3d"], [107.4, 165.6, 12, "100% Ga 3p", "DFT's"], [158.2, 87.9, 4, "100% Ga 3s", "DFT's"]], "BEB_cross_section_Å²": {"10 eV": 0.305, "12 eV": 4.26, "15 eV": 11.7, "20 eV": 21.3, "30 eV": 32.0, "50 eV": 37.9, "70 eV": 37.3, "100 eV": 34.3, "200 eV": 25.4, "500 eV": 14.4, "1000 eV": 8.72}, "its_peak": {"eV": 56, "Å²": 38.0}, "BEB_rate_coefficient_for_Maxwellian_electrons_m³_per_s": {"kT = 2 eV": 2e-15, "kT = 3 eV": 1.4e-14, "kT = 5 eV": 8e-14, "kT = 10 eV": 3.4e-13}, "agreement": "Its first level, at 9.49 eV, is within 1% of ωB97M-V's vertical ionisation energy without its spin–orbit shift. Its peak is 11% above that on Hartree–Fock's levels, and its rate at kT = 3 eV is 26% above theirs."}, "in_ωB97M-V": {"dipole_moment_D": 0.75, "mean_polarisability_Å³": 39.7}, "atoms_in_ωB97X-D3(BJ)_Å": "Ga 0.000 0.000 0.000; I 0.878 -1.551 -1.689; I 0.938 2.244 0.321; I -2.600 0.197 -0.270; Ga -2.505 -0.074 2.335; I -2.322 2.148 3.360; I -0.142 -1.210 2.321; I -4.197 -1.703 3.051", "run_times": ["ωB97X-D3(BJ) relaxations of a neutral species, with its vibrations, and its single points in four functionals and with spin–orbit coupling, and its ions at that structure, its Hartree–Fock orbitals and its dipole in small fields, in PySCF (8 atoms): 6,606 s on 16 vCPUs (AMD EPYC).", "ωB97X-D3(BJ) single points of a neutral and its cation, with the neutral's Hartree–Fock orbitals and G0W0 levels, in PySCF (8 atoms): 1,159 s on 32 vCPUs (Intel Xeon)."]}